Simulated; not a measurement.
{"formula": "Mn2Ta2O7", "space_group": "C2/m", "property": "altermagnetism and spin splitting", "method": {"name": "r²SCAN+U (U = 1.7 eV on Mn)", "program": "dft", "known_error": "Its classing of a given order agreed with a second analysis for all 137 antiferromagnets in our tests, so it is as sure as the calculated order and structure."}, "notes": ["These values belong to the calculated collinear order, which may well not be the real one, and another order would have others.", "The values leave out spin–orbit coupling.", "The remaining notes are on the crystal's structure and ground state.", "In our tests on oxides of divalent Mn or Ni, the gap in r²SCAN with a U was mostly too narrow, by up to 1.8 eV.", "r²SCAN+U can choose the wrong magnetic order, or give one to a crystal that really has none."], "caution": "The crystal's structure or ground state is in some doubt; see the notes after the results.", "values": {"is_altermagnet": false, "largest_spin_moment_within_a_sphere_μB": 4.18}, "structure": {"cell": {"a": 6.615, "b": 9.021, "c": 5.372, "beta": 100.66}, "sites": [["Mn", "4g", 0, 0.3095, 0], ["Ta", "4i", 0.256, 0, 0.391], ["O", "2c", 0, 0, 0.5], ["O", "4i", 0.4368, 0, 0.7174], ["O", "8j", 0.2263, 0.1715, 0.2019]], "relaxed_in": "r²SCAN+U (U = 1.7 eV on Mn)", "starting_structure": "a calculated one from the Alexandria database"}, "ground_state": {"method": "r²SCAN+U", "program": "dft", "energy_above_hull_meV_per_atom": 65, "magnetic_order": "antiferromagnetic"}, "notes_on_the_results": {"notes": ["In the calculated order, spins are parallel out to 3.48 Å, and opposed in all of the Mn–Mn pairs at 5.37 Å and in none at 5.59 Å. The real crystal's pattern can be another.", "It isn't an altermagnet, since a translation takes one spin's atoms to the other's, which makes the two spins' bands the same at every k-point. None of the orders that were searched is one.", "The remaining notes are on the crystal's structure and ground state.", "Learned potentials relaxed some other structures of this formula and put them higher, and DFT didn't calculate them, so one may still be lower."]}}